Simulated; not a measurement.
{"formula": "Ba2SrPt", "space_group": "Pnna", "property": "surface energy and work function", "of": {"face": "(0 1 1)", "termination": "half a plane of Sr, with Ba at 1.24 Å beneath it as cut"}, "method": {"name": "r²SCAN on a slab", "program": "dft", "known_error": "In our r²SCAN tests, work functions were 0.2 eV too low on average and up to 0.7 (37 faces of 16 crystals), and five elements' mean surface energies within 21% of measurement; compounds' are untested."}, "notes": ["The surface stress is rough: in our test on one face of a metal, it went from 0.8 to 1.9 N/m with the mesh and the thickness.", "The cut leaves half of one plane on each side, and a face that ends in a whole plane can have very different values.", "The cut breaks 1.7 Sr–Pt (3.04 Å) bonds per nm², for the two new faces together.", "The slab is bare and stoichiometric. A learned potential (PET-OMat) chose its cut and starting positions, from which r²SCAN relaxed it. A reconstruction may have been missed, and no other thickness was tried.", "The values leave out spin–orbit coupling."], "caution": "Some of these results are doubtful; see the notes after them.", "values": {"surface_energy_J_per_m2": 0.36, "work_function_eV": 2.4, "tensile_surface_stress_averaged_over_directions_N_per_m": 0.1, "outer_atoms_move_out_from_slab_middle_A": {"Sr": -0.18}}, "structure": {"cell": {"a": 7.919, "b": 7.402, "c": 13.252}, "sites": [["Ba", "8e", 0.0765, 0.229, 0.0789], ["Sr", "4d", 0.6053, 0.25, 0.25], ["Pt", "4c", 0.25, 0, 0.9096]], "relaxed_in": "r²SCAN", "starting_structure": "a calculated one from the Alexandria database", "slab": {"atoms": 32, "thickness_A": 12.9, "surface_cell": {"a": 7.92, "b": 15.18, "gamma": 90.0}}}, "ground_state": {"method": "r²SCAN", "program": "dft", "energy_above_hull_meV_per_atom": 0, "magnetic_order": "none"}, "notes_on_the_results": {"notes": ["The atoms of so soft a crystal can stay where the learned potential left them, with forces under the limit, so the outer atoms' moves are unsure.", "Another cut of this face gives 0.36 J/m², as the mean of its two sides."]}, "run_times": {"this_property": ["The learned potential PET-OMat, first guess at the structure, which DFT may not use (16 atoms): 13 s on 4 vCPUs (AMD EPYC).", "The learned potential PET-OMat, screening and relaxations of candidate slabs, 3 runs (at most 112 atoms): from 35 s (1 face) to 4.8 min (14 faces) on 16 vCPUs, summing to 6.1 min.", "r²SCAN relaxation in a fixed cell, 6 runs (cell with vacuum): from 64 s (16 atoms, 25 k-points, 5 steps) to 3.0 min (32 atoms, 15 k-points, 5 steps) on 16 vCPUs (Intel Xeon), summing to 14 min.", "r²SCAN single point, 10 runs: from 41 s (16 atoms, 56 k-points, cell with vacuum) to 3.2 min (32 atoms, 35 k-points, cell with vacuum) on 16 vCPUs (Intel Xeon), summing to 19 min.", "Together these used 11 vCPU-hours.", "These runs were for 6 cuts of its faces together."]}}